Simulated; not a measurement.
{"formula": "V8Ga", "space_group": "Fmmm", "property": "electric field gradients and quadrupole couplings", "method": {"name": "r²SCAN", "program": "dft", "known_error": "In our tests on 74 crystals, none a known magnet or with a U, 83 quadrupole couplings lay typically 10% from the measured ones, but small ones can be far off, and in four salts with nearly degenerate d orbitals Fe's Mössbauer splittings were mostly 1.6 to 3 times too large."}, "notes": ["The gradients are for atoms at rest. Vzz is the tensor's principal value of largest size. A coupling is the size of eQVzz/h, for the isotope's tabulated quadrupole moment Q (Stone, IAEA, INDC(NDS)-0833, 2021). A site's number counts its element's sites in the structure's order.", "The remaining notes are on the crystal's structure and ground state.", "r²SCAN can give a metal moments that are too large, or that the real one lacks, and can choose the wrong order."], "caution": "Some of these results are doubtful; see the notes after them.", "structure": {"cell": {"a": 4.229, "b": 9.031, "c": 12.838}, "sites": [["V", "8h", 0, 0.3241, 0], ["V", "8i", 0, 0, 0.3388], ["V", "16m", 0, 0.1636, 0.1713], ["Ga", "4a", 0, 0, 0]], "relaxed_in": "r²SCAN", "starting_structure": "a calculated one from the Alexandria database"}, "values": {"sites": {"V1": {"Vzz_1e21_V_per_m2": -2.78, "asymmetry": 0.39, "isotope": "51V", "quadrupole_coupling_size_MHz": 3.5, "highest_NQR_line_MHz": 0.738}, "V2": {"Vzz_1e21_V_per_m2": -2.03, "asymmetry": 0.27, "isotope": "51V", "quadrupole_coupling_size_MHz": 2.55, "highest_NQR_line_MHz": 0.543}, "V3": {"Vzz_1e21_V_per_m2": 1.03, "asymmetry": 0.22, "isotope": "51V", "quadrupole_coupling_size_MHz": 1.29, "highest_NQR_line_MHz": 0.276}, "Ga": {"Vzz_1e21_V_per_m2": -0.54, "asymmetry": 0.59, "Vzz_axis": "along c", "isotope": "69Ga", "quadrupole_coupling_size_MHz": 2.22, "highest_NQR_line_MHz": 1.17}}}, "ground_state": {"method": "r²SCAN", "program": "dft", "energy_above_hull_meV_per_atom": 41, "magnetic_order": "ferrimagnetic", "kind_of_order_is_decided_in_this_method": false}, "notes_on_the_results": {"notes": ["By Löwdin's projections, Ga's p orbital along the axis of Vzz holds 1.01 electrons, and the two across it 0.99 each on average. These counts move charge from anions to cations, so they compare only between sites with like neighbours, and to about 0.03 electron. In our tests an imbalance of under 0.2 electron followed the gradient poorly.", "At V1, V2 and V3, a coarser mesh of k-points may change the gradient by up to a quarter, or by 0.04 × 10²¹ V/m² where it is small.", "The gradients are those of the magnetic state, whose order, uneven filling of the orbitals or slight distortion can give a site a gradient or an asymmetry that the structure's symmetry forbids. Where it makes a site's atoms differ, the largest is given. Vzz runs from +0.83 to +1.03 at V3. An NQR line leaves out the hyperfine field of that order, which would split it.", "The remaining notes are on the crystal's structure and ground state.", "Another structure of this formula, one from Alexandria in space group I4/mmm, lies 7 meV per atom below the crystal.", "The magnetic order is undecided, since the lowest states are too close to rank with confidence.", "In its magnetic order, a distortion strains the crystal by up to 0.9% and shifts atoms by up to 0.02 Å, which is averaged out in the structure that is given."]}, "run_times": {"this_property": ["r²SCAN single point with electric field gradients, 2 runs (9 atoms, spin-polarised): 3.3 min (1,536 k-points) and 5.9 min (3,600 k-points) on 16 vCPUs (Intel Xeon).", "r²SCAN single point (9 atoms, 768 k-points, spin-polarised): 96 s on 16 vCPUs (Intel Xeon).", "Together these used 2.9 vCPU-hours."]}}